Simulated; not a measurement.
{"formula": "La2Ni5Cu5", "space_group": "Pmmm", "property": "relaxed structure and formation energy", "method": {"name": "r²SCAN", "program": "dft", "known_error": "On alloys and other crystals with few anions or none in our tests, it missed measured formation enthalpies by 0.05 eV per atom and volumes by 1.5% on average. Its competing phases and elements may have used any of our builds. Put on one zero, their energies agreed within 0.13 meV per atom in nine of ten, but about one magnetic run in fifty ended in another state."}, "notes": ["A learned potential took the relaxation's first steps, and DFT finished it. No distortion of lower symmetry was looked for, except any that an order of spins or orbitals brings, so the crystal may be unstable against one.", "The hull is built from a list of measured and predicted phases of these elements, in the same method. Most of those were relaxed by a learned potential and then loosely by DFT, which in a few left the potential's cell as it was.", "In our tests the cohesive energies of 22 transition metals missed by 0.4 eV per atom on average, and a compound carries its elements' errors in proportion.", "The states at the Fermi level are averaged over about 0.1 eV.", "A label such as La1 counts that element's sites, in the structure's order.", "The formation energy is relative to double hcp La, ferromagnetic fcc Ni and fcc Cu."], "structure": {"cell": {"a": 4.036, "b": 5.004, "c": 8.638}, "sites": [["La", "1a", 0, 0, 0], ["La", "1g", 0, 0.5, 0.5], ["Ni", "1d", 0.5, 0, 0.5], ["Ni", "2q", 0, 0, 0.3395], ["Ni", "2r", 0, 0.5, 0.165], ["Cu", "1f", 0.5, 0.5, 0], ["Cu", "4v", 0.5, 0.2491, 0.2515]], "relaxed_in": "r²SCAN", "before_relaxation": {"source": "a calculated one from the Open Quantum Materials Database", "space_group": "Pmmm", "cell": {"a": 4.074, "b": 5.02, "c": 8.688}, "sites": [["La", "1a", 0, 0, 0], ["La", "1g", 0, 0.5, 0.5], ["Ni", "1d", 0.5, 0, 0.5], ["Ni", "2q", 0, 0, 0.3382], ["Ni", "2r", 0, 0.5, 0.1648], ["Cu", "1f", 0.5, 0.5, 0], ["Cu", "4v", 0.5, 0.2491, 0.2512]]}}, "values": {"formation_energy_eV_per_atom": -0.212, "energy_above_hull_meV_per_atom": 0, "cohesive_energy_eV_per_atom": 4.43, "band_gap_eV": 0.0, "states_at_fermi_level_per_eV_per_atom": 0.38, "unenhanced_sommerfeld_coefficient_mJ_per_K2_per_mol_of_atoms": 0.89, "density_g_per_cm3": 8.46, "volume_Å3_per_atom": 14.54, "magnetic_order": "none", "dimensions_of_bonding": 3, "is_polar": false, "nearest_neighbours_Å": {"Ni–Ni": 2.45, "Ni–Cu": 2.47, "La–Ni": 2.86}, "neighbours": {"La1": "6 Ni (4 at 2.88 and 2 at 2.93 Å), 12 Cu (4 at 3.21 and 8 at 3.22 Å) and 2 La at 4.04 Å", "La2": "10 Ni (4 at 2.86, 2 at 2.89 and 4 at 3.21 Å), 8 Cu at 3.20 Å and 2 La at 4.04 Å", "Ni1": "4 Ni at 2.45 Å, 4 Cu at 2.48 Å and 4 La at 3.21 Å [icosahedron]", "Ni2": "5 Ni (2 at 2.45, 1 at 2.77 and 2 at 2.92 Å), 4 Cu at 2.49 Å and 3 La (2 at 2.86 and 1 at 2.93 Å)", "Ni3": "6 Cu (2 at 2.47 and 4 at 2.49 Å), 3 Ni (1 at 2.85 and 2 at 2.92 Å) and 3 La (2 at 2.88 and 1 at 2.89 Å)", "Cu1": "4 Ni at 2.47 Å, 4 Cu at 2.51 Å and 4 La at 3.21 Å [icosahedron]", "Cu2": "5 Ni (1 at 2.48 and 4 at 2.49 Å), 3 Cu (1 at 2.49 and 2 at 2.51 Å) and 4 La (2 at 3.20 and 2 at 3.22 Å) [icosahedron]"}, "lowest_mixture_of_other_formulas": [{"formula": "LaNi3Cu2", "space_group": "P6/mmm", "share_of_atoms": 0.5, "formation_energy_eV_per_atom": -0.216, "structure_is_from": "the Materials Project"}, {"formula": "LaNi2Cu3", "space_group": "P6/mmm", "share_of_atoms": 0.5, "formation_energy_eV_per_atom": -0.204, "structure_is_from": "the Materials Project"}], "energy_above_that_mixture_meV_per_atom": -1}, "notes_on_the_results": {"notes": ["No lower state came from starting with parallel or opposed spins."]}, "run_times": {"relaxation_and_ground_state": ["The learned potential PET-OMat, first guess at the structure, which DFT may not use (12 atoms): 8 s on 4 vCPUs (AMD EPYC).", "r²SCAN single point, 8 runs (12 atoms): from 15 s (180 k-points, light settings) to 34 s (504 k-points) on 4 vCPUs (AMD EPYC), summing to 3.0 min.", "r²SCAN single point, 5 runs (24 atoms, spin-polarised, light settings): from 16 s (108 k-points) to 25 s (96 k-points) on 16 vCPUs (AMD EPYC), summing to 1.7 min.", "r²SCAN relaxation, 2 runs (12 atoms): 22 s (504 k-points, 4 steps) and 25 s (240 k-points, 6 steps) on 16 vCPUs (AMD EPYC).", "r²SCAN single point with band energies (12 atoms, 252 k-points, bands at 236 k-points): 18 s on 16 vCPUs (AMD EPYC).", "Together these used 57 vCPU-minutes."]}}